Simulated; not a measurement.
{"material": "Ag(001) on Ta₃N₅(110) (pseudobrookite structure)", "family": "metal films on covalent crystals", "design": {"metal": "Ag(001)", "substrate": "Ta3N5(110)"}, "interface": "Ag(001) on Ta₃N₅(110) (pseudobrookite structure)", "metal_structure": "fcc", "model": "A clean film on a clean face, at 0 K. It is strained to a common cell with at least six of its atoms to a layer, and never to a smaller one or a multiple of that, even where the two lattices match, so it usually meets the face at many different sites. The work of adhesion is the work to part them, or twice the metal's surface energy if that is less. The contact angle follows from it by the Young–Dupré equation.", "method": "r²SCAN+rVV10 with PAW at 450 eV, in the DFT code. The learned potential PET-MAD searched for the face's reconstruction and the film's placing, and DFT relaxed the lowest that it found, with the ceramic's lower half held and the film's outer layers rigid. There is no dipole correction. Each material's crystal and surface energy, and an insulator's band edges, were calculated once beforehand, and aren't among this design's timed runs.", "check_against_measurements": {"summary": "This method failed its check. The work of adhesion was compared with published wetting, mostly read at second hand. Nearly all is of liquid drops, whose works were divided by 0.78, the median ratio of the liquids' measured tensions to the calculated surface energies. On 27 pairs, changes were 0.65 J/m² off, where 0.45 was allowed and predicting none gives 0.61, and the values were 0.7 J/m² too high on average, perhaps because the measured faces were oxidised. Changes of metal on one crystal were 0.44 off, against 0.70, and changes of crystal 0.92, against 0.36. The angle was not scored, and the height and the barrier are unchecked. Only six of the listed crystals were compared, and no film of Sb, Bi or a compound.", "properties": {}}, "warnings": ["A barrier below about 1 eV may be no barrier at all, since r²SCAN's Fermi level stops near its own conduction edge, which lies up to 0.8 eV below HSE06's."], "work_of_adhesion_J_per_m2": 1.07, "work_to_part_J_per_m2": 1.07, "work_to_part_before_sides_relax_J_per_m2": 1.16, "work_to_part_by_PET_MAD_J_per_m2": 0.73, "given_back_as_sides_relax_J_per_m2": {"film": 0.02, "ceramic": 0.08}, "contact_angle_degrees": 100, "metal_surface_energy_J_per_m2": 1.29, "ceramic_surface_energy_mean_of_both_faces_J_per_m2": 1.48, "first_layer_above_highest_ceramic_atom_angstrom": 2.01, "first_layer_to_nearest_ceramic_atom": {"Ag–N": {"least_angstrom": 2.21, "mean_angstrom": 2.72, "film_atoms": 13, "film_atoms_near_the_least": 6, "near_means_within_angstrom": 0.35}, "Ag–Ta": {"least_angstrom": 2.94, "mean_angstrom": 3.23, "film_atoms": 13, "film_atoms_near_the_least": 9, "near_means_within_angstrom": 0.35}}, "in_the_top_angstrom_of_a_cell_of_the_bare_face": "5 N and 3 Ta", "area_angstrom2": 112.4, "film_principal_strains": [0.0537, -0.0117], "angle_as_laid_between_film_shortest_in_plane_bond_and_face_shortest_repeat_degrees": 32.0, "k_mesh": [3, 3, 1], "electron_barrier_with_HSE06_edges_eV": 0.32, "ceramic_HSE06_gap_on_its_mesh_eV": 2.29, "barrier_range_over_the_middle_atoms_eV": 0.12, "barrier_definition": "The bulk's HSE06 conduction edge, lined up on the electrostatic potential at the slab's middle atoms, less the slab's r²SCAN+rVV10 Fermi level. The range is the span of those atoms' line-ups. That span is between single sites of a thin, relaxed slab, and isn't the mean's error. In 173 test designs the innermost atoms alone moved the mean by at most about 0.25 eV.", "bulk_HSE06_and_r2SCAN_edges_seconds_on_16_CPUs": 50, "crystals": ["Ta₃N₅ is indexed in Cmcm, with a = 3.869 Å, b = 10.242 Å, c = 10.269 Å, as DFT relaxed it. It started from the Crystallography Open Database's entry 1005006, which PET-MAD relaxed first."], "structure_relaxed_by_PET_MAD": {"cell_angstrom": [[-10.269, 0.0, 0.0], [0.0, -10.948, 0.0], [0.0, 0.0, 28.623]], "elements": ["N", "N", "N", "N", "N", "N", "Ta", "Ta", "Ta", "Ta", "Ta", "Ta", "N", "N", "N", "N", "N", "N", "N", "N", "Ta", "Ta", "Ta", "Ta", "Ta", "Ta", "N", "N", "N", "N", "N", "N", "N", "N", "N", "N", "N", "N", "Ta", "Ta", "Ta", "Ta", "Ta", "Ta", "N", "N", "N", "N", "N", "N", "N", "N", "Ta", "Ta", "Ta", "Ta", "Ta", "Ta", "N", "N", "N", "N", "N", "N", "N", "N", "N", "N", "N", "N", "Ta", "Ta", "Ta", "Ta", "Ta", "Ta", "N", "N", "N", "N", "N", "N", "N", "N", "Ta", "Ta", "Ta", "Ta", "Ta", "Ta", "N", "N", "N", "N", "N", "N", "Ag", "Ag", "Ag", "Ag", "Ag", "Ag", "Ag", "Ag", "Ag", "Ag", "Ag", "Ag", "Ag", "Ag", "Ag", "Ag", "Ag", "Ag", "Ag", "Ag", "Ag", "Ag", "Ag", "Ag", "Ag", "Ag", "Ag", "Ag", "Ag", "Ag", "Ag", "Ag", "Ag", "Ag", "Ag", "Ag", "Ag", "Ag", "Ag", "Ag", "Ag", "Ag", "Ag", "Ag", "Ag", "Ag", "Ag", "Ag", "Ag", "Ag", "Ag", "Ag"], "positions_angstrom": [[-0.776, -5.438, 5.5], [-0.776, -10.912, 5.5], [-4.36, -5.437, 5.501], [-4.36, -10.912, 5.501], [-7.702, -0.649, 5.829], [-7.702, -6.123, 5.829], [-2.567, -0.796, 6.057], [-2.567, -6.27, 6.057], [-5.754, -1.331, 6.212], [-5.754, -6.806, 6.212], [-9.651, -1.332, 6.213], [-9.651, -6.806, 6.213], [-1.256, -2.356, 6.431], [-1.256, -7.831, 6.431], [-3.881, -2.359, 6.414], [-3.881, -7.834, 6.414], [-9.062, -3.269, 6.679], [-9.062, -8.743, 6.679], [-6.342, -3.267, 6.684], [-6.342, -8.741, 6.684], [-4.527, -4.023, 7.017], [-4.527, -9.497, 7.017], [-0.609, -4.025, 7.02], [-0.609, -9.499, 7.02], [-7.702, -4.616, 7.236], [-7.702, -10.09, 7.236], [-2.568, -5.123, 7.558], [-2.568, -10.597, 7.558], [-9.551, -0.318, 7.774], [-9.551, -5.792, 7.774], [-5.855, -0.319, 7.775], [-5.855, -5.794, 7.775], [-0.764, -3.889, 9.109], [-0.764, -9.363, 9.109], [-4.371, -3.889, 9.109], [-4.371, -9.363, 9.109], [-7.702, -4.581, 9.326], [-7.702, -10.056, 9.326], [-2.568, -4.945, 9.588], [-2.568, -10.419, 9.588], [-5.751, -0.095, 9.769], [-5.751, -5.569, 9.769], [-9.652, -0.095, 9.769], [-9.652, -5.569, 9.769], [-1.223, -0.923, 10.082], [-1.223, -6.397, 10.082], [-3.912, -0.923, 10.082], [-3.912, -6.397, 10.082], [-9.046, -1.831, 10.384], [-9.05, -7.307, 10.395], [-6.356, -1.832, 10.388], [-6.36, -7.304, 10.391], [-4.522, -2.663, 10.659], [-4.525, -8.137, 10.664], [-0.611, -2.663, 10.663], [-0.612, -8.138, 10.666], [-7.703, -3.291, 10.877], [-7.705, -8.77, 10.884], [-2.565, -3.656, 11.166], [-2.573, -9.13, 11.168], [-9.5, -4.32, 11.388], [-9.491, -9.809, 11.411], [-5.903, -4.325, 11.396], [-5.906, -9.79, 11.392], [-0.755, -2.389, 12.716], [-0.759, -7.876, 12.718], [-4.372, -2.4, 12.711], [-4.391, -7.875, 12.725], [-7.702, -3.089, 12.955], [-7.707, -8.557, 12.976], [-2.558, -3.554, 13.216], [-2.571, -9.038, 13.221], [-5.755, -4.171, 13.448], [-5.762, -9.636, 13.452], [-9.643, -4.17, 13.448], [-9.643, -9.64, 13.476], [-1.209, -4.921, 13.793], [-1.202, -10.409, 13.766], [-3.922, -4.924, 13.795], [-3.927, -10.386, 13.822], [-9.028, -0.336, 14.21], [-9.03, -5.839, 14.092], [-6.375, -0.384, 14.019], [-6.372, -5.834, 14.116], [-4.506, -1.353, 14.266], [-4.497, -6.824, 14.285], [-0.635, -1.357, 14.29], [-0.634, -6.826, 14.273], [-7.684, -1.893, 14.45], [-7.703, -7.362, 14.472], [-2.567, -2.026, 14.704], [-2.572, -7.515, 14.713], [-9.498, -2.782, 14.974], [-9.529, -8.247, 15.011], [-5.889, -2.779, 14.986], [-5.911, -8.253, 15.019], [-17.141, -9.004, 17.028], [-10.896, -9.89, 16.942], [-8.508, -11.458, 17.07], [-14.782, -10.644, 17.038], [-12.506, -12.387, 16.97], [-10.09, -14.057, 17.073], [-7.72, -15.779, 17.005], [-16.401, -13.147, 17.138], [-14.063, -14.958, 16.967], [-11.634, -16.52, 17.065], [-9.301, -7.303, 17.121], [-15.627, -17.39, 17.132], [-13.2, -8.081, 16.933], [-7.327, -6.9, 19.069], [-11.292, -7.748, 19.045], [-8.896, -9.415, 19.033], [-15.15, -8.558, 19.043], [-12.814, -10.235, 18.983], [-10.519, -11.936, 19.008], [-8.112, -13.612, 19.059], [-16.779, -11.07, 19.033], [-14.397, -12.77, 19.051], [-12.065, -14.446, 19.024], [-9.673, -16.145, 19.041], [-16.008, -15.291, 19.041], [-13.621, -16.975, 19.035], [-17.182, -8.986, 21.085], [-10.863, -9.829, 21.085], [-8.493, -11.513, 21.085], [-14.813, -10.671, 21.085], [-12.443, -12.355, 21.085], [-10.073, -14.04, 21.085], [-7.703, -15.724, 21.085], [-16.392, -13.197, 21.085], [-14.023, -14.882, 21.085], [-11.653, -16.566, 21.085], [-9.283, -7.302, 21.085], [-15.602, -17.408, 21.085], [-13.233, -8.144, 21.085], [-7.308, -6.881, 23.123], [-11.258, -7.723, 23.123], [-8.888, -9.408, 23.123], [-15.208, -8.565, 23.123], [-12.838, -10.25, 23.123], [-10.468, -11.934, 23.123], [-8.098, -13.618, 23.123], [-16.787, -11.092, 23.123], [-14.418, -12.776, 23.123], [-12.048, -14.461, 23.123], [-9.678, -16.145, 23.123], [-15.998, -15.303, 23.123], [-13.628, -16.987, 23.123]]}, "structure_relaxed_by_DFT": {"cell_angstrom": [[-10.269, 0.0, 0.0], [0.0, -10.948, 0.0], [0.0, 0.0, 28.623]], "elements": ["N", "N", "N", "N", "N", "N", "Ta", "Ta", "Ta", "Ta", "Ta", "Ta", "N", "N", "N", "N", "N", "N", "N", "N", "Ta", "Ta", "Ta", "Ta", "Ta", "Ta", "N", "N", "N", "N", "N", "N", "N", "N", "N", "N", "N", "N", "Ta", "Ta", "Ta", "Ta", "Ta", "Ta", "N", "N", "N", "N", "N", "N", "N", "N", "Ta", "Ta", "Ta", "Ta", "Ta", "Ta", "N", "N", "N", "N", "N", "N", "N", "N", "N", "N", "N", "N", "Ta", "Ta", "Ta", "Ta", "Ta", "Ta", "N", "N", "N", "N", "N", "N", "N", "N", "Ta", "Ta", "Ta", "Ta", "Ta", "Ta", "N", "N", "N", "N", "N", "N", "Ag", "Ag", "Ag", "Ag", "Ag", "Ag", "Ag", "Ag", "Ag", "Ag", "Ag", "Ag", "Ag", "Ag", "Ag", "Ag", "Ag", "Ag", "Ag", "Ag", "Ag", "Ag", "Ag", "Ag", "Ag", "Ag", "Ag", "Ag", "Ag", "Ag", "Ag", "Ag", "Ag", "Ag", "Ag", "Ag", "Ag", "Ag", "Ag", "Ag", "Ag", "Ag", "Ag", "Ag", "Ag", "Ag", "Ag", "Ag", "Ag", "Ag", "Ag", "Ag"], "positions_angstrom": [[-0.776, -5.438, 5.5], [-0.776, -10.912, 5.5], [-4.36, -5.437, 5.501], [-4.36, -10.912, 5.501], [-7.702, -0.649, 5.829], [-7.702, -6.123, 5.829], [-2.567, -0.796, 6.057], [-2.567, -6.27, 6.057], [-5.754, -1.331, 6.212], [-5.754, -6.806, 6.212], [-9.651, -1.332, 6.213], [-9.651, -6.806, 6.213], [-1.256, -2.356, 6.431], [-1.256, -7.831, 6.431], [-3.881, -2.359, 6.414], [-3.881, -7.834, 6.414], [-9.062, -3.269, 6.679], [-9.062, -8.743, 6.679], [-6.342, -3.267, 6.684], [-6.342, -8.741, 6.684], [-4.527, -4.023, 7.017], [-4.527, -9.497, 7.017], [-0.609, -4.025, 7.02], [-0.609, -9.499, 7.02], [-7.702, -4.616, 7.236], [-7.702, -10.09, 7.236], [-2.568, -5.123, 7.558], [-2.568, -10.597, 7.558], [-9.551, -0.318, 7.774], [-9.551, -5.792, 7.774], [-5.855, -0.319, 7.775], [-5.855, -5.794, 7.775], [-0.764, -3.889, 9.109], [-0.764, -9.363, 9.109], [-4.371, -3.889, 9.109], [-4.371, -9.363, 9.109], [-7.702, -4.581, 9.326], [-7.702, -10.056, 9.326], [-2.568, -4.945, 9.588], [-2.568, -10.419, 9.588], [-5.751, -0.095, 9.769], [-5.751, -5.569, 9.769], [-9.652, -0.095, 9.769], [-9.652, -5.569, 9.769], [-1.223, -0.923, 10.082], [-1.223, -6.397, 10.082], [-3.912, -0.923, 10.082], [-3.912, -6.397, 10.082], [-9.041, -1.831, 10.371], [-9.045, -7.308, 10.38], [-6.357, -1.832, 10.378], [-6.363, -7.305, 10.378], [-4.524, -2.658, 10.687], [-4.531, -8.132, 10.687], [-0.607, -2.657, 10.686], [-0.607, -8.133, 10.691], [-7.7, -3.268, 10.904], [-7.705, -8.748, 10.912], [-2.562, -3.633, 11.134], [-2.572, -9.108, 11.138], [-9.506, -4.32, 11.364], [-9.501, -9.809, 11.383], [-5.894, -4.328, 11.37], [-5.903, -9.795, 11.37], [-0.748, -2.426, 12.71], [-0.752, -7.915, 12.714], [-4.373, -2.44, 12.71], [-4.402, -7.922, 12.718], [-7.693, -3.114, 12.934], [-7.712, -8.576, 12.951], [-2.553, -3.546, 13.201], [-2.568, -9.041, 13.204], [-5.738, -4.182, 13.423], [-5.739, -9.643, 13.43], [-9.66, -4.177, 13.42], [-9.66, -9.641, 13.452], [-1.21, -4.947, 13.786], [-1.209, -10.44, 13.761], [-3.912, -4.962, 13.764], [-3.925, -10.418, 13.818], [-9.021, -0.352, 14.17], [-9.024, -5.867, 14.035], [-6.375, -0.414, 13.966], [-6.373, -5.854, 14.08], [-4.505, -1.356, 14.286], [-4.476, -6.818, 14.286], [-0.618, -1.356, 14.299], [-0.616, -6.822, 14.286], [-7.676, -1.908, 14.452], [-7.69, -7.385, 14.474], [-2.564, -2.093, 14.672], [-2.572, -7.583, 14.666], [-9.488, -2.822, 14.93], [-9.524, -8.285, 14.976], [-5.887, -2.82, 14.948], [-5.914, -8.3, 14.976], [-17.159, -9.0, 16.985], [-10.892, -9.91, 16.897], [-8.493, -11.479, 17.013], [-14.789, -10.673, 16.977], [-12.499, -12.375, 16.889], [-10.104, -14.059, 17.029], [-7.709, -15.79, 16.995], [-16.4, -13.13, 17.074], [-14.047, -14.967, 16.952], [-11.64, -16.553, 16.993], [-9.301, -7.285, 17.04], [-15.607, -17.388, 17.072], [-13.215, -8.087, 16.905], [-7.324, -6.912, 18.977], [-11.28, -7.757, 18.953], [-8.903, -9.417, 18.947], [-15.16, -8.574, 18.96], [-12.823, -10.229, 18.906], [-10.522, -11.94, 18.924], [-8.107, -13.62, 18.97], [-16.786, -11.063, 18.958], [-14.39, -12.78, 18.956], [-12.067, -14.455, 18.948], [-9.688, -16.144, 18.963], [-16.009, -15.288, 18.97], [-13.622, -16.986, 18.965], [-17.186, -8.989, 20.952], [-10.866, -9.832, 20.952], [-8.496, -11.516, 20.952], [-14.816, -10.674, 20.952], [-12.446, -12.358, 20.952], [-10.076, -14.042, 20.952], [-7.706, -15.727, 20.952], [-16.396, -13.2, 20.952], [-14.026, -14.885, 20.952], [-11.656, -16.569, 20.952], [-9.286, -7.305, 20.952], [-15.606, -17.411, 20.952], [-13.236, -8.147, 20.952], [-7.311, -6.884, 22.989], [-11.261, -7.726, 22.989], [-8.891, -9.41, 22.989], [-15.211, -8.568, 22.989], [-12.841, -10.253, 22.989], [-10.471, -11.937, 22.989], [-8.101, -13.621, 22.989], [-16.79, -11.095, 22.989], [-14.421, -12.779, 22.989], [-12.051, -14.464, 22.989], [-9.681, -16.148, 22.989], [-16.001, -15.306, 22.989], [-13.631, -16.99, 22.989]]}, "run_times": ["search of a film's placings with PET-MAD (148 atoms): 151 s on 16 vCPUs (AMD EPYC).", "r²SCAN+rVV10 relaxation of a slab, 5 runs (52 to 148 atoms): 110 to 648 s each on 16 vCPUs (AMD EPYC, Intel Xeon).", "r²SCAN+rVV10 levels of a slab (148 atoms): 215 s on 16 vCPUs (AMD EPYC)."]}